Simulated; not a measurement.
{"formula": "MgRh2O4", "space_group": "Fd-3m", "property": "infrared spectrum", "method": {"name": "r²SCAN, from the harmonic vibrations at Γ and the Born charges", "program": "dft", "known_error": "In our tests of r²SCAN on 200 measured infrared and Raman lines of 41 crystals, half of the frequencies were within 1.6% and nine in ten within 7%, soft ones worst, but no intensity was compared with a measurement."}, "notes": ["By symmetry, the optical modes are A1g + Eg + 3T2g, seen in Raman spectra alone; 4T1u, seen in infrared spectra alone; and 2A2u + 2Eu + T1g + 2T2u, seen in neither.", "The lines are at their harmonic, transverse frequencies. Stability away from Γ wasn't calculated. Only some are described one by one, mostly the strongest. Intensities are areas, averaged over directions and for a mole of the formula as it's written. A relative one has the largest as 100, and is null where symmetry forbids the line. Only the main shares of the kinetic energy are given. A line with no motion named may still stretch bonds.", "The remaining notes are on the crystal's structure and ground state.", "In our tests on compounds of Rh, Ir, Pd, Pt or Au with oxygen or a halogen, the gap in r²SCAN was typically 30 to 50% narrower than HSE06's, which may itself be too wide."], "values": {"infrared_active_lines": 4, "strongest_line_cm-1": 514, "its_intensity_km_per_mol": 3136, "total_intensity_km_per_mol": 4008, "highest_polar_longitudinal_frequency_cm-1": 645, "lines": [{"frequency_cm-1": 178, "symmetry": "T2u", "relative_intensity": null, "raman_active": false, "kinetic_energy": "Rh 85%"}, {"frequency_cm-1": 244, "symmetry": "T1u", "relative_intensity": 3, "raman_active": false, "kinetic_energy": "Rh 56%, Mg 32%"}, {"frequency_cm-1": 346, "symmetry": "T1u", "relative_intensity": 5, "raman_active": false, "kinetic_energy": "Mg 53%, Rh 47%"}, {"frequency_cm-1": 514, "symmetry": "T1u", "relative_intensity": 100, "raman_active": false, "kinetic_energy": "O 78%, Rh 21%", "motion": "stretches Rh–O"}, {"frequency_cm-1": 568, "symmetry": "T1u", "relative_intensity": 20, "raman_active": false, "kinetic_energy": "O 88%", "motion": "stretches Rh–O and Mg–O"}, {"frequency_cm-1": 622, "symmetry": "A1g", "relative_intensity": null, "raman_active": true, "kinetic_energy": "O 100%"}], "all_absorbing_lines_cm-1": [244, 346, 514, 568], "their_relative_intensities": [3, 5, 100, 20]}, "structure": {"origin_choice": 2, "cell": {"a": 8.548}, "sites": [["Mg", "8a", 0.125, 0.125, 0.125], ["Rh", "16d", 0.5, 0.5, 0.5], ["O", "32e", 0.26, 0.26, 0.26]], "relaxed_in": "r²SCAN", "starting_structure": "a measured one from the Crystallography Open Database"}, "ground_state": {"method": "r²SCAN", "program": "dft", "energy_above_hull_meV_per_atom": 0, "magnetic_order": "none"}, "notes_on_the_results": {"notes": ["The Born charges, as means over directions and each element's atoms, are 2.29 for Mg, 2.81 for Rh and −1.98 for O. A flat surface's strongest phonon polariton, at which the permittivity is −1, lies at 630 cm⁻¹."]}, "run_times": {"this_property": ["r²SCAN DFPT Γ-point phonons, permittivity and Born charges with their ground state (14 atoms, 5×5×5 k-mesh, 6×6×6 k-mesh for the field's response in a reduced basis): 94 s on 16 vCPUs (AMD EPYC)."]}}